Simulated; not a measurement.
{"series": "Interstitial Zn at the dislocations of GaAs", "what_changes": "the dislocation", "about": "These values are gathered from the members' own records, and the series may have further members that aren't given here. A pair of members is compared in the methods that have both. The methods disagree on it if two put it in opposite orders, each by more than any stated margin, and it's otherwise too close to tell if one is within that margin. Signs are counted likewise. A percentage is null where the mean size is within the margin. Agreement between methods doesn't show that they're right.", "quantities": [{"quantity": "the binding energy at the best place found, with the Fermi level at mid-gap unless a note says otherwise, in eV (positive for attraction)", "methods_and_checks": ["Plane-wave PAW DFT, on periodic arrays of dislocations 1 to 4 nm apart. r²SCAN relaxed the structures, and the other methods are single points. This kind of calculation missed its small check against measurements. In Si, r²SCAN binds neutral O 44% and neutral B 90% more strongly than measured, and neutral Au 53% more weakly, though measurements average over sites. A weaker check of sites, mostly against images of nitride alloys, passed with 9 of 10: in eight cases in GaN, AlN and diamond (four from one experiment) r²SCAN puts the solute on the observed side of the core, as its size alone would, and in GaN it picks the dislocation that gathers more Al, but not the one that gathers more Mg. Binding energies in other hosts, and the charge levels, are unchecked."], "members": [{"member": "30° Shockley partial (As core)", "note": "Its charge is 0 at the core and +2 in the perfect crystal.", "r²SCAN": 2.17, "HSE06": 2.07, "dielectric-dependent r²SCAN hybrid": 2.23}, {"member": "30° Shockley partial (Ga core)", "note": "Its charge is +2 at the core and +2 in the perfect crystal. Its record lists doubts.", "r²SCAN": 1.35, "HSE06": 1.36, "dielectric-dependent r²SCAN hybrid": 1.37}, {"member": "90° Shockley partial (As core; double period)", "note": "Its charge is −2 at the core and +2 in the perfect crystal. Its record lists doubts.", "r²SCAN": 2.22, "HSE06": 2.02, "dielectric-dependent r²SCAN hybrid": 2.33}, {"member": "90° Shockley partial (Ga core; double period)", "note": "Its charge is +2 at the core and +2 in the perfect crystal. Its record lists doubts."}, {"member": "Frank partial of vacancy type (As core)", "note": "Its Fermi level is 58% of the way up the gap. Its record lists doubts.", "r²SCAN": 2.48, "HSE06": 2.52, "dielectric-dependent r²SCAN hybrid": 2.6}, {"member": "Frank partial of vacancy type (Ga core)", "note": "Its charge is 0 at the core and +2 in the perfect crystal.", "HSE06": 1.56}, {"member": "Lomer edge dislocation (As core)", "note": "Its charge is 0 at the core and +2 in the perfect crystal. Its Fermi level is 47% of the way up the gap. In r²SCAN the clean cell would itself take up charge at that Fermi level, so the neutral line isn't the true reference there. Its record lists other doubts.", "r²SCAN": 1.21, "HSE06": 1.2, "dielectric-dependent r²SCAN hybrid": 1.2}, {"member": "Lomer edge dislocation (Ga core)", "note": "Its charge is +2 at the core and +2 in the perfect crystal. Its Fermi level is 47% of the way up the gap. In r²SCAN the clean cell would itself take up charge at that Fermi level, so the neutral line isn't the true reference there. Its record lists other doubts."}, {"member": "perfect screw dislocation (glide set)", "note": "Its charge is 0 at the core and +2 in the perfect crystal.", "r²SCAN": 2.21, "HSE06": 2.16, "dielectric-dependent r²SCAN hybrid": 2.32}, {"member": "perfect 60° dislocation (As core)", "note": "Its charge is 0 at the core and +2 in the perfect crystal. Its record lists doubts.", "r²SCAN": 2.05, "HSE06": 1.98, "dielectric-dependent r²SCAN hybrid": 2.15}, {"member": "perfect 60° dislocation (Ga core)", "note": "Its charge is 0 at the core and +2 in the perfect crystal. Its record lists doubts.", "HSE06": 1.31, "dielectric-dependent r²SCAN hybrid": 1.39}]}]}